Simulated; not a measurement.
{"formula": "Mg2Cd2Te3Se", "space_group": "C2", "property": "spin–orbit splittings at the band edges", "method": {"name": "r²SCAN with spin–orbit coupling", "program": "dft", "known_error": "In our tests on 11 semiconductors with no atom heavier than tellurium, r²SCAN's split-off energies were typically 5% under the measured ones (in Carrier and Wei, arXiv:cond-mat/0403409), while its gaps are usually too narrow, and its spin splittings have had only one test against measurement (Sakano et al., arXiv:1205.3005)."}, "notes": ["The bands, and so the gap, were made self-consistent with spin–orbit coupling, with no atom moved.", "The remaining notes are on the crystal's structure and ground state.", "The gap in r²SCAN+rVV10 is typically 20 to 30% too narrow, by our tests.", "With spin–orbit coupling a gap in r²SCAN+rVV10 is usually too narrow, so it needn't be nearer the real one than the gap without."], "values": {"r²SCAN_gap_without_the_coupling_eV": 2.02, "r²SCAN_gap_with_the_coupling_eV": 1.81, "valence_top_at": "Γ", "conduction_bottom_at": "Γ", "valence_split_off_energy_eV": 0.73, "valence_spin_splitting_meV": 1, "valence_spin_splitting_coefficient_α_eV_Å": 0.1, "conduction_spin_splitting_meV": 0, "conduction_spin_splitting_coefficient_α_eV_Å": 0.09}, "structure": {"cell": {"a": 14.21, "b": 6.358, "c": 6.362, "beta": 116.56}, "sites": [["Mg", "4c", 0.1182, 0, 0.3834], ["Cd", "4c", 0.122, 0.525, 0.8627], ["Te", "2a", 0, 0.2575, 0], ["Te", "4c", 0.2499, 0.2648, 0.7407], ["Se", "2b", 0, 0.7701, 0.5]], "relaxed_in": "r²SCAN+rVV10", "starting_structure": "a calculated one from the Open Quantum Materials Database"}, "ground_state": {"method": "r²SCAN+rVV10", "program": "dft", "energy_above_hull_meV_per_atom": 42, "magnetic_order": "none"}, "notes_on_the_results": {"notes": ["Without the coupling, the valence edge at Γ has three levels within 94 meV. With it, the second pair of levels there lies 54 meV lower than the first, and the third 761 meV lower. That fits one threefold level which the crystal field has split, with a split-off energy of 731 meV, though the levels' orbitals weren't examined.", "Without the coupling, the conduction edge isn't a threefold level that lies clear of the other bands, so it gets no split-off energy.", "Spins at the valence edge: the band's two branches lie within 1 meV of each other. Near Γ they part by 2αk, with a linear coefficient α of 0.10 eV Å roughly along [1 0 3], 0.05 along [2 0 −1], and next to nothing at right angles to both. The spins keep mostly to one axis, along [2 0 −3]. Their component along it makes up 95% of their squared length, with each direction of k weighted by its splitting squared. But the spin–orbit field that splits the branches keeps less to one axis than the spins do, since they follow it more fully along some axes than along others. The field's share, which is the largest α² over the sum of α² along α's three principal axes, is 74%, and counts as the overall share.", "Spins at the conduction edge: the band's two branches lie within 1 meV of each other. Near Γ they part by 2αk, with a linear coefficient α of 0.09 eV Å across [0 1 0] and next to nothing along it. The spins circle round the point at right angles to k, in Rashba's pattern. Their component along any one axis makes up at most 66% of their squared length, with each direction of k weighted by its splitting squared."]}, "run_times": {"this_property": ["r²SCAN single point, 2 runs (8 atoms): 11 s (32 k-points) and 25 s (147 k-points) on 4 vCPUs (AMD EPYC).", "r²SCAN single point with band energies, 2 runs (8 atoms, 32 k-points): 13 s (bands at 5 k-points) and 39 s (bands at 85 k-points) on 4 vCPUs (AMD EPYC).", "r²SCAN+SOC single point with band energies (8 atoms, 32 k-points, with a search for the band edges): 2.1 min on 16 vCPUs (AMD EPYC).", "Together these used 40 vCPU-minutes."]}}